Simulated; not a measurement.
{"formula": "Rb4P2Se6·4H2O", "space_group": "Pnnm", "property": "refractive index and optical absorption", "method": {"name": "r²SCAN by independent particles, moved to HSE06's gap, without excitons, local fields, phonons or spin–orbit coupling", "program": "dft", "known_error": "In our tests on 54 crystals with direct gaps over 1.2 eV, it missed the refractive index measured below the gap by 3% on average, while Abbe numbers were about a quarter too high, and absorption near the edge was often only half the measured."}, "notes": ["Local fields, which are strong in a molecule or a molecular ion, would lower the index most along its bonds, and can halve the birefringence.", "The onsets share the error of HSE06's gap. In our tests on 150 semiconductors to which it gave 1 to 4 eV, HSE06 missed the measured gap by 0.3 eV on average, and was up to about 1 eV too narrow in ionic ones.", "The remaining notes are on the crystal's structure and ground state.", "The gap in r²SCAN is typically 20 to 30% too narrow, by our tests."], "structure": {"cell": {"a": 9.868, "b": 12.453, "c": 7.573}, "sites": [["Rb", "2a", 0, 0, 0], ["Rb", "2b", 0, 0, 0.5], ["Rb", "4g", 0.1111, 0.3318, 0], ["H", "8h", 0.0561, 0.7626, 0.3089], ["H", "8h", 0.1608, 0.8191, 0.1888], ["P", "4g", 0.3846, 0.9919, 0], ["O", "8h", 0.0752, 0.8308, 0.2515], ["Se", "4g", 0.3518, 0.8166, 0], ["Se", "8h", 0.1893, 0.5685, 0.2602]], "relaxed_in": "r²SCAN", "starting_structure": "a calculated one from the Materials Project"}, "values": {"refractive_index_at_long_wavelengths": 2.01, "electronic_permittivity": 4.02, "refractive_index_at_589_nm": 2.1, "refractive_index_at_589_nm_by_polarisation": {"along a": 2.0, "along b": 2.12, "along c": 2.18}, "birefringence_at_long_wavelengths": 0.14, "birefringence_at_589_nm": 0.177, "abbe_number": null, "onset_of_direct_absorption_at_1_per_μm_eV": 3.23, "onset_above_band_gap_eV": 0.76, "onset_of_direct_absorption_at_10_per_μm_eV": 3.73, "direct_absorption_at_589_nm_per_μm": 0, "efficiency_of_an_ideal_solar_cell_0.5_μm_thick_by_direct_absorption_percent": 5.2}, "ground_state": {"method": "r²SCAN", "program": "dft", "energy_above_hull_meV_per_atom": 5, "magnetic_order": "none"}, "notes_on_the_results": {"notes": ["Every transition is moved up by 0.61 eV, which makes the least direct gap 2.48 eV, as in HSE06. That is also its band gap, to within 0.02 eV.", "The transition across r²SCAN's least direct gap, at Γ, is weak: its Kane energy 2|p|²/m is 0.03 eV, as a mean over polarisations (0.00 along a, 0.00 along b and 0.10 along c). The first transition at that point whose mean Kane energy is 1 eV or more lies 1.55 eV higher.", "Direct absorption that is under 1 per μm, but can still matter in a thick piece, begins at the least direct gap of 2.48 eV.", "Some polarisation reaches 1 per μm at 2.77 eV, and at 3.39 eV all of them do, a spread of 0.63 eV. By axis, it is first reached at 3.39 eV along a, 3.27 eV along b and 2.77 eV along c.", "Up to 9 eV, the mean ε₂, smoothed by 0.1 eV, has peaks of 3.7 at 4.8 eV, 5.9 at 7.3 eV and 5.8 at 8.2 eV.", "The mean index rises by 0.0865 from 656 to 486 nm, for an Abbe number of 12.7, which doesn't count, since the crystal absorbs at or near those wavelengths.", "Sunlight (AM1.5G) offers 6.6 mA/cm² above the band gap of 2.47 eV, of which a film 500 nm thick on a mirror, with no reflection at its front, absorbs 2.6. With only the radiative loss of a perfect absorber with that gap, a film's efficiency would be 5.2%."]}, "run_times": {"this_property": ["HSE06 single point with band energies (48 atoms, 8 k-points, bands at 4 k-points): 39 s on 32 vCPUs (AMD EPYC).", "r²SCAN single point with independent-particle optics (48 atoms, 24 k-points, 353 bands, k·p interpolation between the k-points): 78 s on 16 vCPUs (AMD EPYC).", "r²SCAN single point with independent-particle optics (48 atoms, 24 k-points, 1 k-point for the optics, 75 empty bands): 31 s on 16 vCPUs (AMD EPYC).", "Together these used 50 vCPU-minutes."]}}